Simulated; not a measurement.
{"formula": "Cu2SiS3", "space_group": "Cc", "property": "core-level binding energy in X-ray photoemission", "of": {"line": "Cu 2p3/2"}, "method": {"name": "HSE06 without the valence electrons' spin–orbit coupling, with a core electron taken out of one atom in a supercell of 60 atoms, and the valence electrons relaxed (ΔSCF)", "program": "dft", "known_error": "In our tests without moments, this calculation in HSE06 put 15 measured lines of elements past Ti too low by 0.4 to 2.8 eV, so only differences between one element's crystals should be set against measurements."}, "notes": ["The hole leaves the supercell charged. The DFT code adds 0.26 eV for its periodic images, with the electrons' permittivity of 7.7 to 8.1 that it gives in r²SCAN.", "Counted from the valence band's top, an energy tells as much of that top as of the atom's charge, and a spectrum that is counted from the Fermi level would lie higher.", "The sites of Cu are numbered as the structure lists them, and a value without a site is the mean over its atoms.", "The energies are the calculation's own, with no measured line to set their scale. In the supercell, the DFT code's search for a lower state of the electrons was off. Satellites, vibrations and surfaces are left out.", "The remaining notes are on the crystal's structure and ground state.", "r²SCAN puts Cu's and Ag's filled d levels too high, so such a compound's gap is typically 0.6 to 1.1 eV too narrow, and can close."], "structure": {"cell": {"a": 6.308, "b": 11.102, "c": 6.288, "beta": 108.31}, "sites": [["Cu", "4a", 0, 0.0875, 0], ["Cu", "4a", 0.0003, 0.2551, 0.4978], ["Si", "4a", 0.0216, 0.4152, 0.0203], ["S", "4a", 0.3716, 0.4158, 0.117], ["S", "4a", 0.3824, 0.2387, 0.6178], ["S", "4a", 0.3868, 0.0757, 0.1448]], "relaxed_in": "r²SCAN", "starting_structure": "a calculated one from the Materials Project"}, "values": {"binding_energy_from_the_valence_band_top_eV": 929.68, "binding_energy_from_the_valence_band_top_by_site_eV": {"Cu1": 929.67, "Cu2": 929.69}, "counted_from": "the valence band's top"}, "ground_state": {"method": "r²SCAN", "program": "dft", "energy_above_hull_meV_per_atom": 6, "magnetic_order": "none"}, "notes_on_the_results": {"notes": ["The same calculation in plain r²SCAN gives a mean of 935.67 eV. Part of that difference is the core's own, and alike in all of the element's crystals."]}, "run_times": {"this_property": ["HSE06 single point (12 atoms, 45 k-points): 61 s on 16 vCPUs (AMD EPYC).", "r²SCAN DFPT permittivity and Born charges with their ground state (12 atoms, 96 k-points, 384-point k-mesh for the field's response in a reduced basis): 6.8 min on 16 vCPUs (Intel Xeon).", "pydefect, image-charge correction: 2 s on 4 vCPUs (Intel Xeon).", "HSE06 ΔSCF core-level binding energy from a ground state and a spin-polarised core-hole run, 2 runs (60 atoms, 9 k-points): 46 to 75 min each on 32 vCPUs (AMD EPYC).", "r²SCAN single point (12 atoms, 45 k-points): 10 s on 4 vCPUs (AMD EPYC).", "r²SCAN ΔSCF core-level binding energy from a ground state and a spin-polarised core-hole run, 2 runs (60 atoms, 9 k-points): 78 s to 5.2 min each on 16 vCPUs.", "Together these used 69 vCPU-hours."]}}